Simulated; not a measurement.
{"formula": "SrAg2SnF8", "space_group": "P2/m", "property": "orbital make-up of the electronic states", "method": {"name": "r²SCAN, with Löwdin's projections of the states", "program": "our DFT code", "known_error": "In our tests on 61 crystals, our DFT code and VASP agreed within 0.05 eV on a centre and 1 point on a share nine times in ten, but another choice of orbitals often changes a share by 10 to 60% of itself, and typically moves a centre by 0.1 eV, or by 0.3 for an early metal's d and 0.7 for a metal's p."}, "notes": ["Our DFT code projects the states on free atoms' orbitals, made orthogonal by Löwdin's method, and our own script averages over energy, so counts and shares are approximate.", "A shell's centre is the mean energy of the middle 80% of its filled states, over all its element's atoms, and its marks are the means around their 10% and 90% points. Its count includes its share of the bonds, so a formally empty shell has one too.", "What a shell has below the lowest energy that is counted, as in the 2s bands of N, O and F, is left out, so its count can be short.", "Energies are from the valence-band top, and states are counted down to −12 eV, or −17 for Sn 5s. A shell may have gaps between its marks, so its centre is a mean and needn't be a level. Weight in a distant band can pull a mark far out, and the centre too.", "The shares of the highest filled and the lowest empty state are means over any states that are degenerate with them. Those within 0.3 eV can differ, since a flatter band nearby can outweigh that state.", "The empty d shell of Sr is projected on for the shares, and not for the counts.", "The d shell of Sr is wide enough to take in part of the neighbours' states, so its weight in the filled states can be too high.", "These states are calculated without spin–orbit coupling, which would split Sn 5p.", "The remaining notes are on the crystal's structure and ground state.", "r²SCAN puts Cu's and Ag's filled d levels too high, so such a compound's gap is typically 1 to 2 eV too narrow, and can close."], "caution": "Some of these results are doubtful; see the notes after them.", "structure": {"cell": {"a": 4.256, "b": 7.567, "c": 5.656, "beta": 96.45}, "sites": [["Ag", "2i", 0, 0.2464, 0], ["Sr", "1g", 0.5, 0, 0.5], ["Sn", "1h", 0.5, 0.5, 0.5], ["F", "2m", -0.0111, 0, 0.2589], ["F", "2n", 0.0966, 0.5, 0.2908], ["F", "4o", 0.4068, 0.2976, 0.7081]], "relaxed_in": "r²SCAN", "starting_structure": "a calculated one from the Alexandria database"}, "values": {"filled_shells": {"Ag 4d": {"electrons_per_atom": 10.0, "centre_eV": -0.93, "lower_mark_eV": -2.4, "upper_mark_eV": -0.3}, "Sn 5s": {"electrons_per_atom": 0.5, "centre_eV": -8.41, "lower_mark_eV": -8.5, "upper_mark_eV": -7.9}, "Sn 5p": {"electrons_per_atom": 0.7, "centre_eV": -6.15, "lower_mark_eV": -6.5, "upper_mark_eV": -4.6}, "F 2p": {"electrons_per_atom": 5.7, "centre_eV": -4.28, "lower_mark_eV": -6.1, "upper_mark_eV": -2.8}}, "shares_within_0.3_eV_of_the_valence_band_top_percent": {"Ag 4d": 76, "F 2p": 22, "the rest": 1}, "shares_within_0.3_eV_of_the_conduction_band_bottom_percent": {"Sn 5s": 21, "F 2p": 11, "Ag 4d": 1, "Sr 4d": 1, "the rest": 65}, "shares_of_the_highest_filled_state_percent": {"Ag 4d": 75, "F 2p": 24}, "shares_of_the_lowest_empty_state_percent": {"Sn 5s": 20, "F 2p": 9, "Ag 4d": 1, "Sr 4d": 1, "the rest": 69}}, "ground_state": {"method": "r²SCAN", "program": "our DFT code", "energy_above_hull_meV_per_atom": 55, "magnetic_order": "none"}, "notes_on_the_results": {"notes": ["The rest of the states lies in shells that aren't named, such as most elements' outer s, or in no orbital, as between the atoms. At the conduction-band bottom it is so large that the named shells are a poor description. Most metals' empty p shells aren't projected on, so their neighbours' counts and shares take in part of that weight."]}, "run_times": {"this_property": ["Our DFT code, r²SCAN single point with density of states, 2 runs (12 atoms, 120 k-points, 1,040-point k-mesh for the density of states): 25 s each on 16 vCPUs (AMD EPYC).", "Of these, the runs added for the analysis of the shells (methods run: r²SCAN) used 6.7 vCPU-minutes.", "Of these, the runs added for the analysis of the band edges (methods run: r²SCAN) used 6.7 vCPU-minutes.", "A calculation may also rest on runs that weren't added for it."]}}